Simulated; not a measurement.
{"formula": "C15H9ClO", "space_group": "P2_1", "property": "effective masses", "method": {"name": "r²SCAN+rVV10 without spin–orbit coupling or phonons, as the bare bands' conductivity masses, averaged over each edge's carriers at 300 K", "program": "The DFT code and BoltzTraP2 26.3.1"}, "notes": ["A carrier's mass is the harmonic mean over directions.", "The distance to the next band is the least at one k-point, among the states within 0.1 eV of the edge.", "A density-of-states mass gives the effective density of states at 300 K, and can lie under the conductivity mass where a band isn't parabolic.", "Values are capped at 50 mₑ. A heavier mass is only rough, and the interpolation's noise can make it far too light.", "Coordinates of k are in the reciprocal axes of the conventional cell."], "caution": "The crystal's structure or ground state is in some doubt; see the notes after the results.", "structure": {"cell": {"a": 3.763, "b": 10.383, "c": 13.434, "beta": 90.79}, "sites": [["C", "2a", 0.0373, 0, 0.2967], ["C", "2a", 0.0496, 0.1418, 0.3139], ["C", "2a", 0.0587, 0.7226, 0.8585], ["C", "2a", 0.0656, 0.733, 0.3116], ["C", "2a", 0.082, 0.2914, 0.772], ["C", "2a", 0.0775, 0.7397, 0.7553], ["C", "2a", 0.1002, 0.4262, 0.7804], ["C", "2a", 0.1767, 0.8174, 0.9238], ["C", "2a", 0.1868, 0.9398, 0.3808], ["C", "2a", 0.1972, 0.165, 0.4052], ["C", "2a", 0.2032, 0.8081, 0.3897], ["C", "2a", 0.217, 0.8554, 0.7189], ["C", "2a", 0.3012, 0.0425, 0.4522], ["C", "2a", 0.3224, 0.9292, 0.8851], ["C", "2a", 0.3433, 0.9495, 0.7832], ["H", "2a", 0.061, 0.1364, 0.1115], ["H", "2a", 0.0717, 0.6291, 0.3183], ["H", "2a", 0.156, 0.8049, 1.0036], ["H", "2a", 0.1918, 0.2326, 0.8317], ["H", "2a", 0.228, 0.4687, 0.8452], ["H", "2a", 0.2465, 0.2588, 0.4374], ["H", "2a", 0.2377, 0.8716, 0.6395], ["H", "2a", 0.3185, 0.762, 0.4547], ["H", "2a", 0.4593, 0.037, 0.7543], ["O", "2a", 0.4559, 0.0265, 0.5319], ["Cl", "2a", 0.4847, 0.0468, 0.9657]], "relaxed_in": "r²SCAN+rVV10", "starting_structure": "a measured one from the Crystallography Open Database"}, "values": {"electron_mass_mₑ": 6.1, "electron_masses_by_direction_mₑ": {"along a": 2.5, "along b": 14, "along c": "over 50"}, "electron_density_of_states_mass_mₑ": 5.2, "effective_density_of_conduction_states_at_300_K_per_cm3": 3e+20, "conduction_bottom_at": "zone-boundary point k = (0, 0, 0.5)", "distance_to_the_next_conduction_band_eV": 0.0, "hole_mass_mₑ": 5.0, "hole_masses_by_direction_mₑ": {"along a": 1.7, "along b": "over 50", "along c": "over 50"}, "hole_density_of_states_mass_mₑ": 8.8, "effective_density_of_valence_states_at_300_K_per_cm3": 6.5e+20, "valence_top_at": "Γ", "distance_to_the_next_valence_band_eV": 0.0}, "ground_state": {"method": "r²SCAN+rVV10", "program": "dft", "energy_above_hull_meV_per_atom": 230, "magnetic_order": "none"}, "notes_on_the_results": {"notes": ["Electrons, whose edge lies at the zone-boundary point k = (0, 0, 0.5): 2.47 mₑ along a, 14.5 along b and 52 along c, with a harmonic mean of 6.07. Their density-of-states mass, with all bands and valleys, is 5.19 mₑ. At the edge's own wavevector, the next band lies 0.07 eV higher. Among the states within 0.1 eV of the edge, that vertical distance falls to zero.", "The valence band comes within 0.02 eV of its top at the zone-boundary point k = (0, 0, 0.5) too.", "Holes, whose edge lies at Γ: 1.67 mₑ along a, 190 along b and 1400 along c, with a harmonic mean of 4.95. Their band comes within 0.02 eV of that edge at the zone-boundary point k = (0, 0, 0.5), where the gap counts as direct. Their density-of-states mass, with all bands and valleys, is 8.75 mₑ. At the edge's own wavevector, the next band lies 0.02 eV lower. Among the states within 0.1 eV of the edge, that vertical distance falls to zero.", "The remaining notes are on the crystal's structure and ground state.", "Its volume ends 6% smaller than in the measured structure from which it began. The calculation leaves out thermal and zero-point expansion.", "In our tests on crystals of molecules, so narrow a gap in r²SCAN+rVV10 was typically 25 to 40% narrower than HSE06's, which may itself be too narrow."], "on_the_method": {"known_error": "We have no test on crystals of molecules or on bands as narrow as its electrons' and holes', whose masses depend strongly on the functional, and whose real carriers often hop as small polarons."}}, "run_times": {"this_property": ["r²SCAN+rVV10 single point with band energies, 5 runs (52 atoms, 20 k-points): from 16 s (bands at 36 k-points) to 2.0 min (bands at 320 k-points) on 16 vCPUs, summing to 4.5 min.", "BoltzTraP2, band interpolation and Boltzmann transport (52 atoms, 4 bands, 283 irreducible k-points): 3 s on 4 vCPUs (AMD EPYC).", "Together these used 72 vCPU-minutes."]}}